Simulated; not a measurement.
{"formula": "Ba2GeO2S2", "space_group": "P2_1/m", "property": "effective masses", "method": {"name": "r²SCAN without spin–orbit coupling or phonons, as the bare bands' conductivity masses, averaged over each edge's carriers at 300 K", "program": "The DFT code and BoltzTraP2 26.3.1", "known_error": "In our tests against HSE06 with spin–orbit coupling, r²SCAN's mean masses were 8% off for the electrons of 12 semiconductors and 13% off for the holes of nine, which were mostly too light."}, "notes": ["A carrier's mass is the harmonic mean over directions.", "The distance to the next band is the least at one k-point, among the states within 0.1 eV of the edge.", "Values are capped at 50 mₑ. A heavier mass is only rough, and the interpolation's noise can make it far too light.", "Coordinates of k are in the reciprocal axes of the conventional cell.", "The remaining notes are on the crystal's structure and ground state.", "The gap in r²SCAN is typically 20 to 30% too narrow, by our tests."], "structure": {"cell": {"a": 6.651, "b": 6.207, "c": 8.037, "beta": 107.91}, "sites": [["Ba", "2e", 0.1878, 0.25, 0.0347], ["Ba", "2e", 0.2089, 0.25, 0.5516], ["Ge", "2e", 0.7728, 0.25, 0.1984], ["O", "4f", 0.0546, 0.5249, 0.7537], ["S", "2e", 0.5955, 0.25, 0.3875], ["S", "2e", 0.6207, 0.25, 0.914]], "relaxed_in": "r²SCAN", "starting_structure": "a calculated one from the Open Quantum Materials Database"}, "values": {"electron_mass_mₑ": 0.63, "electron_masses_by_direction_mₑ": {"at 2° from c": 0.37, "at 2° from the normal to the bc plane": 0.78, "along b": 1.2}, "electron_density_of_states_mass_mₑ": 0.69, "effective_density_of_conduction_states_at_300_K_per_cm3": 1.4e+19, "conduction_bottom_at": "zone-boundary point k = (0.5, 0, 0)", "distance_to_the_next_conduction_band_eV": 0.53, "hole_mass_mₑ": 1.4, "hole_masses_by_direction_mₑ": {"along b": 0.54, "along c": 3.7, "normal to the bc plane": "over 50"}, "hole_density_of_states_mass_mₑ": 3.6, "effective_density_of_valence_states_at_300_K_per_cm3": 1.7e+20, "valence_top_at": "Γ", "distance_to_the_next_valence_band_eV": 0.23}, "ground_state": {"method": "r²SCAN", "program": "dft", "energy_above_hull_meV_per_atom": 16, "magnetic_order": "none"}, "notes_on_the_results": {"notes": ["Holes, whose edge lies at Γ: 0.54 mₑ along b, 3.68 along c and 200 normal to the bc plane, with a harmonic mean of 1.41. Their density-of-states mass, with all bands and valleys, is 3.62 mₑ. At the edge's own wavevector, the next band lies 0.56 eV lower. Among the states within 0.1 eV of the edge, that vertical distance falls to about 0.23 eV."]}, "run_times": {"this_property": ["r²SCAN single point with band energies, 6 runs (14 atoms, 30 k-points): from 11 s (bands at 53 k-points) to 32 s (bands at 320 k-points) on 16 vCPUs (AMD EPYC), summing to 1.9 min.", "BoltzTraP2, band interpolation and Boltzmann transport (14 atoms, 4 bands, 784 irreducible k-points): 22 s on 4 vCPUs (Intel Xeon).", "Together these used 32 vCPU-minutes."]}}